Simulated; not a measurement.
{"formula": "La4YSe7", "space_group": "Cm", "property": "Bader charges", "method": {"name": "r²SCAN+rVV10, with Bader's analysis of the density", "program": "our DFT code", "known_error": "In our tests on over 100 crystals, our DFT code's and VASP's mean charges of an element differed by 0.01 e in the median, and by about 0.3 e at most, in perchlorates, where our DFT code's match a calculation with all the electrons."}, "notes": ["Sites are numbered by element in the order of the structure's list, and are given only where an element's atoms differ by 0.05 e or more.", "A Bader charge is not an oxidation state: in a salt it's usually smaller, and in an alloy it also counts how the atoms share the space.", "Our own script averages the atoms' charges, and gives any maximum of the density on a bond between two like atoms of a non-metal or metalloid to those atoms.", "Electrons between the atoms, as in an electride, count as an atom's unless the density has a maximum there."], "values": {"mean_charges_e": {"La": 1.8, "Y": 1.91, "Se": -1.3}, "charges_of_unlike_sites_e": {"La1": 1.77, "La2": 1.76, "La3": 1.83, "La4": 1.82, "Se1": -1.27, "Se2": -1.36, "Se3": -1.27, "Se4": -1.36, "Se5": -1.28, "Se6": -1.33, "Se7": -1.24}, "mean_basin_volumes_Å3": {"La": 22.4, "Y": 15.6, "Se": 34.6}}, "structure": {"cell": {"a": 13.944, "b": 4.15, "c": 12.462, "beta": 105.49}, "sites": [["La", "2a", 0, 0, 0], ["La", "2a", 0.1128, 0, 0.4311], ["La", "2a", 0.3036, 0, 0.1973], ["La", "2a", 0.6983, 0, 0.8089], ["Y", "2a", 0.8866, 0, 0.5796], ["Se", "2a", 0.0379, 0, 0.7795], ["Se", "2a", 0.2708, 0, 0.6519], ["Se", "2a", 0.3385, 0, 0.9519], ["Se", "2a", 0.4928, 0, 0.506], ["Se", "2a", 0.6611, 0, 0.0544], ["Se", "2a", 0.743, 0, 0.3613], ["Se", "2a", 0.9613, 0, 0.2191]], "relaxed_in": "r²SCAN+rVV10", "starting_structure": "a calculated one from the Alexandria database"}, "ground_state": {"method": "r²SCAN+rVV10", "program": "our DFT code", "energy_above_hull_meV_per_atom": 24, "magnetic_order": "none"}, "notes_on_the_results": {"notes": ["The remaining notes are on the crystal's structure and ground state.", "The ground state's Fermi level lies about 0.9 eV above a gap of about 1.1 eV, with 1 electron between them for every 12 atoms."]}, "run_times": {"this_property": ["Our DFT code, r²SCAN+rVV10 single point with Bader charges (12 atoms, 288 k-points): 56 s on 16 vCPUs (AMD EPYC)."]}}